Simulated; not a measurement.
{"formula": "Ba3CrPu2O9", "space_group": "P-3m1", "property": "effective masses", "method": {"name": "r²SCAN without spin–orbit coupling or phonons, as the bare bands' conductivity masses, averaged over each edge's carriers at 300 K", "program": "The DFT code and BoltzTraP2 26.3.1"}, "notes": ["A carrier's mass is the harmonic mean over directions.", "The distance to the next band is the least at one k-point, among the states within 0.1 eV of the edge.", "The masses are averaged over magnetic domains.", "A density-of-states mass is that of one band with both spins which would hold as many carriers.", "The moments are held in their order, which a real crystal may have lost at 300 K. Another order, even of nearly the same energy, can halve or double a heavy mass.", "In reality an actinide's 5f bands are much changed by spin–orbit coupling and by correlation, which are left out, so the figures for any edge that is made of them are only a rough guide.", "The remaining notes are on the crystal's structure and ground state.", "A partly filled 5f shell has several states in r²SCAN, and a calculation can end in one that is up to 0.1 eV per atom above the lowest, with another gap and another ranking of the magnetic orders.", "r²SCAN puts the filled 5f levels of plutonium too high and the empty ones too low, so the real gap may be much wider than r²SCAN's, as it was by 1.5 to 2 eV in our tests of three dioxides.", "r²SCAN can choose the wrong magnetic order, or give one to a crystal that really has none."], "caution": "Some of these results are doubtful; see the notes after them.", "values": {"electron_mass_mₑ": 17, "electron_masses_by_direction_mₑ": {"in the ab plane": 34, "along c": 8.9}, "electron_density_of_states_mass_mₑ": 7.4, "effective_density_of_conduction_states_at_300_K_per_cm3": 5.1e+20, "distance_to_the_next_conduction_band_of_its_spin_eV": 0.02, "distance_to_the_conduction_bottom_of_the_other_spin_eV": 1.09, "hole_mass_mₑ": 11, "hole_density_of_states_mass_mₑ": 7.9, "effective_density_of_valence_states_at_300_K_per_cm3": 5.5e+20, "distance_to_the_next_valence_band_of_its_spin_eV": 0.03, "distance_to_the_valence_top_of_the_other_spin_eV": 0.14}, "structure": {"cell": {"a": 5.959, "c": 7.372}, "sites": [["Ba", "1a", 0, 0, 0], ["Ba", "2d", "1/3", "2/3", 0.3426], ["Cr", "1b", 0, 0, 0.5], ["Pu", "2d", "1/3", "2/3", 0.818], ["O", "3e", 0.5, 0, 0], ["O", "6i", 0.1599, 0.8401, 0.6575]], "relaxed_in": "r²SCAN", "starting_structure": "a calculated one from the Alexandria database"}, "ground_state": {"method": "r²SCAN", "program": "dft", "energy_above_hull_meV_per_atom": 27, "magnetic_order": "ferrimagnetic"}, "notes_on_the_results": {"notes": ["The gap of these bands, 0.28 eV, is well under HSE06's, 1.73, so their edges may be other states than the real ones, or have other shapes.", "The real crystal may be a metal, without these band edges.", "The magnetic cell is twice as large as the crystal's primitive cell. That folds the bands, so the next band can be the same one, brought from another wavevector.", "The remaining notes are on the crystal's structure and ground state.", "The ground state's moments on plutonium are the spins alone, without the orbital moments that spin–orbit coupling brings. The real moments on plutonium, and their order, may be quite different, or they may vanish.", "A distortion to a lower symmetry shifts atoms by up to 0.07 Å, which is averaged out in the structure that is given."], "on_the_method": {"known_error": "We have no test on magnets or on bands as narrow as its electrons' and holes', whose masses depend strongly on the functional, and whose real carriers often hop as small polarons."}}, "run_times": {"this_property": ["r²SCAN single point with band energies, 6 runs (30 atoms, 288 k-points, spin-polarised): from 5.1 min (bands at 270 k-points) to 12 min (bands at 160 k-points) on 16 vCPUs, summing to 51 min.", "BoltzTraP2, band interpolation and Boltzmann transport (30 atoms, 15 bands, 269 irreducible k-points): 4 s on 4 vCPUs (AMD EPYC).", "Together these used 13 vCPU-hours."]}}